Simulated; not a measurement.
{"formula": "RhAu2Zn8", "space_group": "C2/m", "property": "plasma frequency and Fermi velocity", "method": {"name": "r²SCAN", "program": "The DFT code and BoltzTraP2 26.3.1", "known_error": "In our tests on 28 metals, its plasma frequencies missed the measured ones by 13% in the median and were mostly too high, most of all in the magnets Fe and FeSn, at 1.7 and 2.6 times the measured."}, "notes": ["BoltzTraP2 interpolated the bands from 2563 irreducible k-points. The sums over the Fermi surface are at 300 K, without spin–orbit coupling. The plasma frequency is Drude's, unscreened. All electrons are taken to have one mean free path λ, which isn't calculated. Correlations that make electrons heavier are left out."], "structure": {"cell": {"a": 17.538, "b": 4.35, "c": 4.531, "beta": 102.12}, "sites": [["Rh", "2a", 0, 0, 0], ["Au", "4i", 0.3312, 0, 0.2421], ["Zn", "4i", 0.0742, 0, 0.5534], ["Zn", "4i", 0.1537, 0, 0.1074], ["Zn", "4i", 0.2501, 0, 0.6766], ["Zn", "4i", 0.4286, 0, 0.8286]], "relaxed_in": "r²SCAN", "starting_structure": "a calculated one from the Alexandria database"}, "values": {"plasma_frequency_eV": 6.73, "rms_fermi_velocity_1e5_m_per_s": 9.43, "resistivity_times_mean_free_path_1e-16_ohm_m2": 10.7, "lowest_plasma_frequency_eV": 5.87, "highest_plasma_frequency_eV": 7.41, "resistivity_times_mean_free_path_along_best_axis_1e-16_ohm_m2": 9.12, "resistivity_times_mean_free_path_along_worst_axis_1e-16_ohm_m2": 13.7}, "ground_state": {"method": "r²SCAN", "program": "dft", "energy_above_hull_meV_per_atom": 65, "magnetic_order": "none"}, "notes_on_the_results": {"notes": ["The plasma frequency is 7.41 eV along b, 6.83 at 14° from c and 5.87 at 14° from the normal to the bc plane, with a root mean square of 6.73. On their own k-mesh, these sums have 0.30 states per eV and atom at the Fermi level.", "The resistivity times λ is 9.12 × 10⁻¹⁶ Ω m² along b, 10.1 at 14° from c and 13.7 at 14° from the normal to the bc plane, with a harmonic mean of 10.7."]}, "run_times": {"this_property": ["r²SCAN single point with band energies, 8 runs (11 atoms, 280 k-points): from 14 s (bands at 137 k-points) to 36 s (bands at 320 k-points) on 16 vCPUs (AMD EPYC), summing to 3.4 min.", "BoltzTraP2, band interpolation and Boltzmann transport, 4 runs (11 atoms, 7 bands): from 17 s (137 irreducible k-points) to 54 s (2,563 irreducible k-points) on 4 vCPUs (AMD EPYC), summing to 1.9 min.", "Together these used 62 vCPU-minutes."]}}